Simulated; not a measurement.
{"formula": "RbOs2O6", "space_group": "Fd-3m", "property": "sound speeds, the Debye temperature, and rough estimates of the thermal conductivity", "method": {"name": "Christoffel's equation for sound, starting from the crystal as relaxed in vdW-DF2", "program": "VASP 6.6.1", "run_in": "vdW-DF2", "by_quantity": ["Debye temperature, longitudinal speed of sound, transverse speed of sound: vdW-DF2, from the elastic constants"], "in_general": "The elastic constants, from strained cells in the ground state's own method, give the speeds and the Debye temperature. Cahill's model gives the conductivity of a glass, and Slack's formula a rough one for the crystal, with no scattering calculated and the anharmonicity guessed from Poisson's ratio. In our test on 51 measured crystals, with r²SCAN's elastic constants, Slack's was typically off by a factor of 2.6, either way. The ground state's own program gives the stresses. Our own scripts fit the elastic constants to them, and apply the published formulas."}, "structure": {"origin_choice": 2, "cell": {"a": 10.363}, "sites": [["Rb", "8a", 0.125, 0.125, 0.125], ["Os", "16d", 0.5, 0.5, 0.5], ["O", "48f", 0.4341, 0.125, 0.125]], "relaxed_in": "vdW-DF2", "starting_structure": "a measured one from the Crystallography Open Database"}, "values": {"longitudinal_sound_speed_of_a_polycrystal_in_km/s": 5.69, "shear_sound_speed_of_a_polycrystal_in_km/s": 3.31, "Debye_mean_of_the_sound_speeds_in_km/s": 3.67, "highest_sound_speed_in_any_direction_in_km/s": 5.84, "lowest_sound_speed_in_any_direction_in_km/s": 3.04, "acoustic_impedance_of_a_polycrystal_in_MRayl": 38.1, "Debye_temperature_from_the_elastic_constants_in_K": 438, "least_lattice_thermal_conductivity_at_300_K_by_Cahill's_model_in_W/(m_K)": 0.97, "lattice_thermal_conductivity_at_300_K_by_Slack's_formula_in_W/(m_K)": null}, "notes_on_the_results": {"notes": ["Sound, from the elastic constants by VASP's vdW-DF2: in a polycrystal 5.69 km/s lengthwise and 3.31 in shear, from a bulk modulus of 119 GPa, a shear modulus of 73.6 GPa and a density of 6.71 g/cm³. Its acoustic impedance is 38.1 MRayl.", "The three waves' speeds in km/s are 5.48, 3.51 and 3.51 along a. Over all directions they range from 3.04 to 5.84.", "Debye temperature: 438 K, from a mean speed of 3.67 km/s, which is over the single crystal's directions and weights the slowest waves most.", "Cahill's model gives 0.97 W/(m K) at 300 K for the conductivity that its lattice would have as a glass, which is roughly the least that it could have.", "In vdW-DF2 it is a metal, whose electrons carry and scatter heat, so Slack's estimate is left out."]}, "run_times": {"this_calculation": ["The learned potential PET-OMat, finite-difference Hessian to precondition DFT's relaxation, 2 runs (18 atoms): 11 to 12 s each on 4 vCPUs (AMD EPYC).", "VASP, vdW-DF2 relaxation in a fixed cell for the elastic constants, 2 runs (18 atoms, 8×8×8 k-mesh): 26 min (6 steps) and 33 min (4 steps) on 32 vCPUs (AMD EPYC).", "Together these used 32 vCPU-hours."]}}